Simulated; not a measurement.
{"material": "amorphous Lu₀.₈Si₀.₂O₀.₉₇N₀.₄₂ on GaN", "family": "amorphous insulators on GaN and silicon carbide", "design": {"channel": "GaN", "host": "Lu", "guest": "Si", "share": 0.2, "nitrogen": 0.3}, "what": "one periodic stack of amorphous Lu₀.₈Si₀.₂O₀.₉₇N₀.₄₂ and GaN(0001), with two interfaces", "formula": "Ga120Lu38H18N142O51Si9", "method": "Quenched from the melt with the learned potential PET-MAD, and partly relaxed in r²SCAN with the channel's inner planes held. The barriers use this stack's line-up, HSE06 edges for the channel, and dielectric-dependent PBE0 edges for the vibrating glass. The channel is two mirrored halves, whose backs are capped with hydrogen and face each other across a gap.", "check_against_measurements": {"summary": "Barriers for holes were compared with 18 photoemission values from three groups, mostly of simple oxides on GaN. A change of insulator within one group's values was 0.63 eV off, against 1.03 eV for predicting no change, but among the metal oxides alone it was hardly better than predicting no change. Barriers for electrons failed the same check (1.6 eV off, no better than no change), and oxynitrides, the interface's own dipole and the other properties are unchecked.", "properties": {"barrier for holes": {"bar": "missed, with an error in a change of 0.63 eV, where 0.5 was allowed and predicting no change gives 1.03", "least_change_taken_as_resolved": "0.65 eV"}}, "failed": {"barrier for electrons": "an error in a change of 1.63 eV, against a bar of 0.50 and 1.60 for predicting no change"}}, "known_limit": "Against 12 measured cases on GaN and SiC, ten of this method's conduction edges were within about 0.8 eV, as often high as low. MgO's was about 3 eV too low, and that of an oxide of Al and Ti 1.5 eV too high. So a change in the barrier for electrons between insulators was no better than predicting none.", "caveats": ["By our own rule, a cell is partly crystallised if its cations' strongest Bragg peak is over half a perfect crystal's. Glassy ones have 0.15 to 0.4 of it, and some lie between.", "The hybrid's gaps of these glasses can miss those of real films by about 2 eV either way. Silica's is 9.9 eV against a measured 8.9 (Afanas'ev and Stesmans, 2000), and MgO's barriers on GaN are 2.3 eV for holes and 0.1 for electrons, against a measured 1.2 and 2.8 (Supardan and colleagues, 2019)."], "quench_ps": 13.8, "partly_crystallised": false, "strongest_bragg_peak_of_the_cations": 0.297, "barriers_ev": {"electrons": 1.632, "holes": -0.592}, "r2scan_gap_at_one_k_point_ev": 0.896, "largest_force_left_ev_angstrom": 0.086, "structure_from_learned_potential": {"lattice_angstrom": [[9.567, 5.524, 0.0], [-9.567, 5.524, 0.0], [0.0, 0.0, 45.554]], "sites_fractional": [["Ga", 0.0007, 0.5062, 0.6151], ["Ga", 0.1712, 0.8439, 0.615], ["Ga", 0.9939, 0.0048, 0.6156], ["Ga", 0.1665, 0.3389, 0.6123], ["Ga", 0.3289, 0.671, 0.6175], ["Ga", 0.3291, 0.1672, 0.6161], ["Ga", 0.4969, 0.5008, 0.6124], ["Ga", 0.6654, 0.8384, 0.6089], ["Ga", 0.5027, 0.0082, 0.6115], ["Ga", 0.662, 0.3347, 0.6192], ["Ga", 0.8426, 0.6729, 0.6179], ["Ga", 0.8273, 0.1747, 0.6164], ["N", 0.1671, 0.674, 0.6013], ["N", 0.3341, 0.0067, 0.6006], ["N", 0.1638, 0.1684, 0.6019], ["N", 0.333, 0.5069, 0.6001], ["N", 0.4968, 0.8345, 0.6013], ["N", 0.4972, 0.333, 0.6022], ["N", 0.6716, 0.6711, 0.6042], ["N", 0.829, 0.0072, 0.6008], ["N", 0.6668, 0.177, 0.6], ["N", 0.8285, 0.5024, 0.6033], ["N", 0.9994, 0.8396, 0.6022], ["N", 0.9983, 0.3382, 0.6016], ["Ga", 0.167, 0.6674, 0.5588], ["Ga", 0.3326, 0.0008, 0.558], ["Ga", 0.1669, 0.1666, 0.5586], ["Ga", 0.3328, 0.5013, 0.5579], ["Ga", 0.4975, 0.8325, 0.5578], ["Ga", 0.5002, 0.3316, 0.559], ["Ga", 0.6683, 0.6662, 0.5583], ["Ga", 0.8345, 0.0029, 0.5578], ["Ga", 0.6679, 0.1692, 0.5582], ["Ga", 0.8319, 0.4994, 0.5596], ["Ga", 0.9999, 0.8338, 0.559], ["Ga", 0.9991, 0.3339, 0.5586], ["N", 0.0, 0.5, 0.5449], ["N", 0.1667, 0.8333, 0.5449], ["N", 0.0, 0.0, 0.5449], ["N", 0.1667, 0.3333, 0.5449], ["N", 0.3333, 0.6667, 0.5449], ["N", 0.3333, 0.1667, 0.5449], ["N", 0.5, 0.5, 0.5449], ["N", 0.6667, 0.8333, 0.5449], ["N", 0.5, 0.0, 0.5449], ["N", 0.6667, 0.3333, 0.5449], ["N", 0.8333, 0.6667, 0.5449], ["N", 0.8333, 0.1667, 0.5449], ["Ga", 0.0, 0.5, 0.5019], ["Ga", 0.1667, 0.8333, 0.5019], ["Ga", 0.0, 0.0, 0.5019], ["Ga", 0.1667, 0.3333, 0.5019], ["Ga", 0.3333, 0.6667, 0.5019], ["Ga", 0.3333, 0.1667, 0.5019], ["Ga", 0.5, 0.5, 0.5019], ["Ga", 0.6667, 0.8333, 0.5019], ["Ga", 0.5, 0.0, 0.5019], ["Ga", 0.6667, 0.3333, 0.5019], ["Ga", 0.8333, 0.6667, 0.5019], ["Ga", 0.8333, 0.1667, 0.5019], ["N", 0.1667, 0.6667, 0.4878], ["N", 0.3333, 1.0, 0.4878], ["N", 0.1667, 0.1667, 0.4878], ["N", 0.3333, 0.5, 0.4878], ["N", 0.5, 0.8333, 0.4878], ["N", 0.5, 0.3333, 0.4878], ["N", 0.6667, 0.6667, 0.4878], ["N", 0.8333, 1.0, 0.4878], ["N", 0.6667, 0.1667, 0.4878], ["N", 0.8333, 0.5, 0.4878], ["N", 0.0, 0.8333, 0.4878], ["N", 1.0, 0.3333, 0.4878], ["Ga", 0.1667, 0.6667, 0.4449], ["Ga", 0.3333, 1.0, 0.4449], ["Ga", 0.1667, 0.1667, 0.4449], ["Ga", 0.3333, 0.5, 0.4449], ["Ga", 0.5, 0.8333, 0.4449], ["Ga", 0.5, 0.3333, 0.4449], ["Ga", 0.6667, 0.6667, 0.4449], ["Ga", 0.8333, 1.0, 0.4449], ["Ga", 0.6667, 0.1667, 0.4449], ["Ga", 0.8333, 0.5, 0.4449], ["Ga", 0.0, 0.8333, 0.4449], ["Ga", 1.0, 0.3333, 0.4449], ["N", 0.0, 0.5, 0.4308], ["N", 0.1667, 0.8333, 0.4308], ["N", 0.0, 0.0, 0.4308], ["N", 0.1667, 0.3333, 0.4308], ["N", 0.3333, 0.6667, 0.4308], ["N", 0.3333, 0.1667, 0.4308], ["N", 0.5, 0.5, 0.4308], ["N", 0.6667, 0.8333, 0.4308], ["N", 0.5, 0.0, 0.4308], ["N", 0.6667, 0.3333, 0.4308], ["N", 0.8333, 0.6667, 0.4308], ["N", 0.8333, 0.1667, 0.4308], ["Ga", 0.0, 0.5, 0.3879], ["Ga", 0.1667, 0.8333, 0.3879], ["Ga", 0.0, 0.0, 0.3879], ["Ga", 0.1667, 0.3333, 0.3879], ["Ga", 0.3333, 0.6667, 0.3879], ["Ga", 0.3333, 0.1667, 0.3879], ["Ga", 0.5, 0.5, 0.3879], ["Ga", 0.6667, 0.8333, 0.3879], ["Ga", 0.5, 0.0, 0.3879], ["Ga", 0.6667, 0.3333, 0.3879], ["Ga", 0.8333, 0.6667, 0.3879], ["Ga", 0.8333, 0.1667, 0.3879], ["N", 0.1667, 0.6667, 0.3738], ["N", 0.3333, 1.0, 0.3738], ["N", 0.1667, 0.1667, 0.3738], ["N", 0.3333, 0.5, 0.3738], ["N", 0.5, 0.8333, 0.3738], ["N", 0.5, 0.3333, 0.3738], ["N", 0.6667, 0.6667, 0.3738], ["N", 0.8333, 1.0, 0.3738], ["N", 0.6667, 0.1667, 0.3738], ["N", 0.8333, 0.5, 0.3738], ["N", 0.0, 0.8333, 0.3738], ["N", 1.0, 0.3333, 0.3738], ["H", 0.3333, 1.0, 0.3514], ["H", 0.1667, 0.1667, 0.3514], ["H", 0.3333, 0.5, 0.3514], ["H", 0.5, 0.8333, 0.3514], ["H", 0.6667, 0.6667, 0.3514], ["H", 0.6667, 0.1667, 0.3514], ["H", 0.8333, 0.5, 0.3514], ["H", 0.0, 0.8333, 0.3514], ["H", 1.0, 0.3333, 0.3514], ["Ga", 0.9958, 0.5001, 0.0003], ["Ga", 0.1697, 0.835, 0.999], ["Ga", 0.0017, 0.0004, 0.9988], ["Ga", 0.1676, 0.3367, 0.0031], ["Ga", 0.33, 0.6609, 0.9977], ["Ga", 0.3345, 0.1724, 0.009], ["Ga", 0.5002, 0.506, 0.004], ["Ga", 0.6721, 0.8324, 0.9959], ["Ga", 0.5075, 0.9987, 0.0075], ["Ga", 0.6575, 0.3234, 0.997], ["Ga", 0.8368, 0.669, 0.9956], ["Ga", 0.8378, 0.1686, 0.9984], ["N", 0.1684, 0.6689, 0.013], ["N", 0.3392, 0.0039, 0.0138], ["N", 0.165, 0.1655, 0.0155], ["N", 0.3322, 0.5033, 0.0161], ["N", 0.5, 0.8276, 0.0124], ["N", 0.5019, 0.3368, 0.0157], ["N", 0.6728, 0.6721, 0.0138], ["N", 0.8345, 0.9993, 0.0128], ["N", 0.6708, 0.1674, 0.0147], ["N", 0.8248, 0.4957, 0.0126], ["N", 0.0038, 0.8347, 0.013], ["N", 0.9994, 0.335, 0.0148], ["Ga", 0.1669, 0.6663, 0.0564], ["Ga", 0.3324, 0.9983, 0.0588], ["Ga", 0.1637, 0.1659, 0.0586], ["Ga", 0.333, 0.5008, 0.0581], ["Ga", 0.5004, 0.8294, 0.057], ["Ga", 0.5032, 0.3359, 0.0586], ["Ga", 0.6699, 0.6693, 0.0565], ["Ga", 0.833, 0.9995, 0.056], ["Ga", 0.6699, 0.1696, 0.0578], ["Ga", 0.832, 0.5004, 0.0557], ["Ga", 0.9992, 0.8327, 0.0561], ["Ga", 0.9991, 0.3337, 0.0573], ["N", 0.0, 0.5, 0.0711], ["N", 0.1667, 0.8333, 0.0711], ["N", 0.0, 0.0, 0.0711], ["N", 0.1667, 0.3333, 0.0711], ["N", 0.3333, 0.6667, 0.0711], ["N", 0.3333, 0.1667, 0.0711], ["N", 0.5, 0.5, 0.0711], ["N", 0.6667, 0.8333, 0.0711], ["N", 0.5, 0.0, 0.0711], ["N", 0.6667, 0.3333, 0.0711], ["N", 0.8333, 0.6667, 0.0711], ["N", 0.8333, 0.1667, 0.0711], ["Ga", 0.0, 0.5, 0.114], ["Ga", 0.1667, 0.8333, 0.114], ["Ga", 0.0, 0.0, 0.114], ["Ga", 0.1667, 0.3333, 0.114], ["Ga", 0.3333, 0.6667, 0.114], ["Ga", 0.3333, 0.1667, 0.114], ["Ga", 0.5, 0.5, 0.114], ["Ga", 0.6667, 0.8333, 0.114], ["Ga", 0.5, 0.0, 0.114], ["Ga", 0.6667, 0.3333, 0.114], ["Ga", 0.8333, 0.6667, 0.114], ["Ga", 0.8333, 0.1667, 0.114], ["N", 0.1667, 0.6667, 0.1281], ["N", 0.3333, 1.0, 0.1281], ["N", 0.1667, 0.1667, 0.1281], ["N", 0.3333, 0.5, 0.1281], ["N", 0.5, 0.8333, 0.1281], ["N", 0.5, 0.3333, 0.1281], ["N", 0.6667, 0.6667, 0.1281], ["N", 0.8333, 1.0, 0.1281], ["N", 0.6667, 0.1667, 0.1281], ["N", 0.8333, 0.5, 0.1281], ["N", 0.0, 0.8333, 0.1281], ["N", 1.0, 0.3333, 0.1281], ["Ga", 0.1667, 0.6667, 0.171], ["Ga", 0.3333, 1.0, 0.171], ["Ga", 0.1667, 0.1667, 0.171], ["Ga", 0.3333, 0.5, 0.171], ["Ga", 0.5, 0.8333, 0.171], ["Ga", 0.5, 0.3333, 0.171], ["Ga", 0.6667, 0.6667, 0.171], ["Ga", 0.8333, 1.0, 0.171], ["Ga", 0.6667, 0.1667, 0.171], ["Ga", 0.8333, 0.5, 0.171], ["Ga", 0.0, 0.8333, 0.171], ["Ga", 1.0, 0.3333, 0.171], ["N", 0.0, 0.5, 0.1851], ["N", 0.1667, 0.8333, 0.1851], ["N", 0.0, 0.0, 0.1851], ["N", 0.1667, 0.3333, 0.1851], ["N", 0.3333, 0.6667, 0.1851], ["N", 0.3333, 0.1667, 0.1851], ["N", 0.5, 0.5, 0.1851], ["N", 0.6667, 0.8333, 0.1851], ["N", 0.5, 0.0, 0.1851], ["N", 0.6667, 0.3333, 0.1851], ["N", 0.8333, 0.6667, 0.1851], ["N", 0.8333, 0.1667, 0.1851], ["Ga", 0.0, 0.5, 0.2281], ["Ga", 0.1667, 0.8333, 0.2281], ["Ga", 0.0, 0.0, 0.2281], ["Ga", 0.1667, 0.3333, 0.2281], ["Ga", 0.3333, 0.6667, 0.2281], ["Ga", 0.3333, 0.1667, 0.2281], ["Ga", 0.5, 0.5, 0.2281], ["Ga", 0.6667, 0.8333, 0.2281], ["Ga", 0.5, 0.0, 0.2281], ["Ga", 0.6667, 0.3333, 0.2281], ["Ga", 0.8333, 0.6667, 0.2281], ["Ga", 0.8333, 0.1667, 0.2281], ["N", 0.1667, 0.6667, 0.2421], ["N", 0.3333, 1.0, 0.2421], ["N", 0.1667, 0.1667, 0.2421], ["N", 0.3333, 0.5, 0.2421], ["N", 0.5, 0.8333, 0.2421], ["N", 0.5, 0.3333, 0.2421], ["N", 0.6667, 0.6667, 0.2421], ["N", 0.8333, 1.0, 0.2421], ["N", 0.6667, 0.1667, 0.2421], ["N", 0.8333, 0.5, 0.2421], ["N", 0.0, 0.8333, 0.2421], ["N", 1.0, 0.3333, 0.2421], ["H", 0.3333, 1.0, 0.2645], ["H", 0.1667, 0.1667, 0.2645], ["H", 0.3333, 0.5, 0.2645], ["H", 0.5, 0.8333, 0.2645], ["H", 0.6667, 0.6667, 0.2645], ["H", 0.6667, 0.1667, 0.2645], ["H", 0.8333, 0.5, 0.2645], ["H", 0.0, 0.8333, 0.2645], ["H", 1.0, 0.3333, 0.2645], ["N", 0.3325, 0.6537, 0.6588], ["Si", 0.0546, 0.6981, 0.6704], ["O", 0.9904, 0.5074, 0.9602], ["N", 0.945, 0.5186, 0.7928], ["O", 0.0572, 0.7024, 0.9048], ["O", 0.2209, 0.4426, 0.8439], ["Lu", 0.8037, 0.4827, 0.6907], ["N", 0.3664, 0.0878, 0.9004], ["N", 0.1905, 0.7947, 0.7757], ["N", 0.843, 0.1771, 0.9577], ["Lu", 0.1363, 0.8219, 0.8654], ["N", 0.7388, 0.1438, 0.7623], ["Lu", 0.8485, 0.8551, 0.7695], ["O", 0.3281, 0.8466, 0.8539], ["N", 0.5124, 0.5847, 0.8284], ["Lu", 0.047, 0.3183, 0.8696], ["Lu", 0.4117, 0.879, 0.6872], ["O", 0.4574, 0.4762, 0.6522], ["Lu", 0.7162, 0.019, 0.9292], ["Lu", 0.7036, 0.0078, 0.7979], ["Lu", 0.4902, 0.7441, 0.9245], ["O", 0.4907, 0.8697, 0.8083], ["O", 0.3178, 0.5807, 0.8993], ["O", 0.9146, 0.0525, 0.716], ["O", 0.579, 0.3892, 0.7685], ["O", 0.1796, 0.3584, 0.6538], ["N", 0.8136, 0.1947, 0.6571], ["N", 0.7128, 0.4793, 0.8343], ["O", 0.7966, 0.3943, 0.7329], ["Lu", 0.1996, 0.5657, 0.7137], ["Si", 0.6813, 0.6204, 0.8267], ["O", 0.0265, 0.0198, 0.9582], ["O", 0.8919, 0.6909, 0.6616], ["N", 0.5222, 0.4722, 0.9048], ["Si", 0.738, 0.2084, 0.857], ["O", 0.5645, 0.8322, 0.8795], ["Lu", 0.8285, 0.3438, 0.935], ["Lu", 0.4077, 0.0579, 0.9445], ["Lu", 0.3352, 0.4402, 0.9331], ["O", 0.0546, 0.3311, 0.7168], ["O", 0.8825, 0.7415, 0.7348], ["O", 0.6349, 0.5084, 0.7065], ["Lu", 0.1369, 0.8623, 0.7357], ["O", 0.0547, 0.1439, 0.8491], ["Lu", 0.207, 0.1189, 0.8763], ["N", 0.8426, 0.6824, 0.9543], ["O", 0.9808, 0.6385, 0.8469], ["O", 0.3449, 0.4744, 0.6986], ["Lu", 0.8417, 0.6307, 0.8826], ["Lu", 0.0267, 0.1887, 0.9355], ["O", 0.7721, 0.7366, 0.8525], ["Lu", 0.9365, 0.33, 0.7566], ["Si", 0.3289, 0.5021, 0.664], ["Lu", 0.702, 0.9872, 0.7252], ["O", 0.1477, 0.5335, 0.7598], ["O", 0.877, 0.9714, 0.8089], ["Lu", 0.5493, 0.2985, 0.8877], ["Lu", 0.5128, 0.2909, 0.8153], ["O", 0.0783, 0.002, 0.7633], ["N", 0.4155, 0.525, 0.7609], ["Lu", 0.7976, 0.5503, 0.7615], ["Lu", 0.46, 0.3333, 0.6865], ["O", 0.6625, 0.8388, 0.9552], ["Lu", 0.5405, 0.6468, 0.7183], ["Lu", 0.2513, 0.438, 0.7974], ["Lu", 0.145, 0.5954, 0.9277], ["Si", 0.8778, 0.4917, 0.8288], ["Lu", 0.0245, 0.8481, 0.9359], ["N", 0.8798, 0.3544, 0.8459], ["O", 0.5807, 0.1817, 0.8477], ["O", 0.2467, 0.6311, 0.8076], ["Si", 0.6538, 0.1619, 0.6696], ["N", 0.6111, 0.0977, 0.7039], ["O", 0.526, 0.024, 0.6512], ["O", 0.3087, 0.1469, 0.6582], ["N", 0.3253, 0.994, 0.708], ["Si", 0.4258, 0.3787, 0.7613], ["O", 0.7024, 0.1809, 0.8933], ["Lu", 0.3973, 0.463, 0.8677], ["O", 0.9573, 0.0118, 0.6544], ["O", 0.743, 0.0725, 0.845], ["Si", 0.1233, 0.628, 0.7855], ["O", 0.2059, 0.8765, 0.9593], ["O", 0.7565, 0.4459, 0.905], ["O", 0.6787, 0.8219, 0.693], ["O", 0.1809, 0.3291, 0.9636], ["O", 0.1083, 0.0092, 0.6992], ["O", 0.7619, 0.6717, 0.7945], ["O", 0.2004, 0.2798, 0.9005], ["O", 0.8861, 0.0745, 0.8997], ["Lu", 0.5861, 0.1907, 0.7453], ["Si", 0.2345, 0.0057, 0.6799], ["Lu", 0.1228, 0.1756, 0.7361], ["Lu", 0.1036, 0.098, 0.8064], ["N", 0.4057, 0.7488, 0.7229], ["O", 0.1955, 0.9942, 0.8329], ["O", 0.4692, 0.1192, 0.7866], ["O", 0.0755, 0.2545, 0.7774], ["N", 0.6075, 0.2802, 0.9563], ["Lu", 0.4895, 0.9877, 0.8826], ["Lu", 0.3328, 0.9371, 0.808], ["Lu", 0.4292, 0.7328, 0.7691], ["O", 0.0217, 0.3867, 0.9117], ["O", 0.0143, 0.9052, 0.8872], ["O", 0.0066, 0.545, 0.655], ["O", 0.3206, 0.6342, 0.9568], ["N", 0.6536, 0.8424, 0.7612], ["N", 0.4881, 0.9354, 0.9282], ["Lu", 0.9863, 0.1995, 0.6772], ["O", 0.3612, 0.2763, 0.7322], ["N", 0.1806, 0.8563, 0.6569], ["Lu", 0.8834, 0.8629, 0.6896], ["O", 0.3947, 0.2802, 0.8539], ["Lu", 0.8512, 0.9586, 0.8604], ["Lu", 0.6515, 0.4966, 0.9427], ["Lu", 0.4169, 0.7171, 0.8434], ["N", 0.6397, 0.3124, 0.6619], ["N", 0.0662, 0.668, 0.7059], ["O", 0.4926, 0.5097, 0.9644], ["O", 0.3294, 0.2852, 0.7907]]}, "structure_after_r2scan": {"lattice_angstrom": [[9.567, 5.524, 0.0], [-9.567, 5.524, 0.0], [0.0, 0.0, 45.554]], "sites_fractional": [["Ga", 0.0011, 0.5018, 0.615], ["Ga", 0.1717, 0.8395, 0.6157], ["Ga", 0.9941, 0.9999, 0.6161], ["Ga", 0.167, 0.3348, 0.6129], ["Ga", 0.3297, 0.666, 0.618], ["Ga", 0.3297, 0.1628, 0.617], ["Ga", 0.4977, 0.4967, 0.613], ["Ga", 0.666, 0.8357, 0.6103], ["Ga", 0.5028, 0.0038, 0.6122], ["Ga", 0.662, 0.329, 0.6199], ["Ga", 0.8442, 0.6689, 0.6188], ["Ga", 0.8281, 0.1709, 0.6167], ["N", 0.1679, 0.6704, 0.6014], ["N", 0.3345, 0.003, 0.6008], ["N", 0.1648, 0.1647, 0.6021], ["N", 0.3338, 0.5023, 0.6001], ["N", 0.4971, 0.8307, 0.6013], ["N", 0.4976, 0.3288, 0.6023], ["N", 0.6723, 0.668, 0.6044], ["N", 0.8298, 0.0035, 0.6008], ["N", 0.6669, 0.1726, 0.6001], ["N", 0.8287, 0.4984, 0.6033], ["N", 0.0001, 0.8355, 0.6023], ["N", 0.9997, 0.3348, 0.6014], ["Ga", 0.1672, 0.6673, 0.5591], ["Ga", 0.3328, 0.0005, 0.5585], ["Ga", 0.167, 0.1662, 0.5591], ["Ga", 0.3329, 0.5009, 0.5582], ["Ga", 0.4979, 0.8322, 0.5583], ["Ga", 0.5001, 0.3309, 0.5595], ["Ga", 0.6686, 0.6661, 0.559], ["Ga", 0.8342, 0.0023, 0.5583], ["Ga", 0.6678, 0.169, 0.5585], ["Ga", 0.8316, 0.499, 0.56], ["Ga", 0.9999, 0.8333, 0.5594], ["Ga", 0.9994, 0.3337, 0.5588], ["N", 0.0, 0.5, 0.5449], ["N", 0.1667, 0.8333, 0.5449], ["N", 0.0, 0.0, 0.5449], ["N", 0.1667, 0.3333, 0.5449], ["N", 0.3333, 0.6667, 0.5449], ["N", 0.3333, 0.1667, 0.5449], ["N", 0.5, 0.5, 0.5449], ["N", 0.6667, 0.8333, 0.5449], ["N", 0.5, 0.0, 0.5449], ["N", 0.6667, 0.3333, 0.5449], ["N", 0.8333, 0.6667, 0.5449], ["N", 0.8333, 0.1667, 0.5449], ["Ga", 0.0, 0.5, 0.5019], ["Ga", 0.1667, 0.8333, 0.5019], ["Ga", 0.0, 0.0, 0.5019], ["Ga", 0.1667, 0.3333, 0.5019], ["Ga", 0.3333, 0.6667, 0.5019], ["Ga", 0.3333, 0.1667, 0.5019], ["Ga", 0.5, 0.5, 0.5019], ["Ga", 0.6667, 0.8333, 0.5019], ["Ga", 0.5, 0.0, 0.5019], ["Ga", 0.6667, 0.3333, 0.5019], ["Ga", 0.8333, 0.6667, 0.5019], ["Ga", 0.8333, 0.1667, 0.5019], ["N", 0.1667, 0.6667, 0.4878], ["N", 0.3333, 1.0, 0.4878], ["N", 0.1667, 0.1667, 0.4878], ["N", 0.3333, 0.5, 0.4878], ["N", 0.5, 0.8333, 0.4878], ["N", 0.5, 0.3333, 0.4878], ["N", 0.6667, 0.6667, 0.4878], ["N", 0.8333, 1.0, 0.4878], ["N", 0.6667, 0.1667, 0.4878], ["N", 0.8333, 0.5, 0.4878], ["N", 0.0, 0.8333, 0.4878], ["N", 1.0, 0.3333, 0.4878], ["Ga", 0.1667, 0.6667, 0.4449], ["Ga", 0.3333, 1.0, 0.4449], ["Ga", 0.1667, 0.1667, 0.4449], ["Ga", 0.3333, 0.5, 0.4449], ["Ga", 0.5, 0.8333, 0.4449], ["Ga", 0.5, 0.3333, 0.4449], ["Ga", 0.6667, 0.6667, 0.4449], ["Ga", 0.8333, 1.0, 0.4449], ["Ga", 0.6667, 0.1667, 0.4449], ["Ga", 0.8333, 0.5, 0.4449], ["Ga", 0.0, 0.8333, 0.4449], ["Ga", 1.0, 0.3333, 0.4449], ["N", 0.0, 0.5, 0.4308], ["N", 0.1667, 0.8333, 0.4308], ["N", 0.0, 0.0, 0.4308], ["N", 0.1667, 0.3333, 0.4308], ["N", 0.3333, 0.6667, 0.4308], ["N", 0.3333, 0.1667, 0.4308], ["N", 0.5, 0.5, 0.4308], ["N", 0.6667, 0.8333, 0.4308], ["N", 0.5, 0.0, 0.4308], ["N", 0.6667, 0.3333, 0.4308], ["N", 0.8333, 0.6667, 0.4308], ["N", 0.8333, 0.1667, 0.4308], ["Ga", 0.0, 0.5, 0.3879], ["Ga", 0.1667, 0.8333, 0.3879], ["Ga", 0.0, 0.0, 0.3879], ["Ga", 0.1667, 0.3333, 0.3879], ["Ga", 0.3333, 0.6667, 0.3879], ["Ga", 0.3333, 0.1667, 0.3879], ["Ga", 0.5, 0.5, 0.3879], ["Ga", 0.6667, 0.8333, 0.3879], ["Ga", 0.5, 0.0, 0.3879], ["Ga", 0.6667, 0.3333, 0.3879], ["Ga", 0.8333, 0.6667, 0.3879], ["Ga", 0.8333, 0.1667, 0.3879], ["N", 0.1667, 0.6667, 0.3738], ["N", 0.3333, 1.0, 0.3738], ["N", 0.1667, 0.1667, 0.3738], ["N", 0.3333, 0.5, 0.3738], ["N", 0.5, 0.8333, 0.3738], ["N", 0.5, 0.3333, 0.3738], ["N", 0.6667, 0.6667, 0.3738], ["N", 0.8333, 1.0, 0.3738], ["N", 0.6667, 0.1667, 0.3738], ["N", 0.8333, 0.5, 0.3738], ["N", 0.0, 0.8333, 0.3738], ["N", 1.0, 0.3333, 0.3738], ["H", 0.3333, 1.0, 0.3514], ["H", 0.1667, 0.1667, 0.3514], ["H", 0.3333, 0.5, 0.3514], ["H", 0.5, 0.8333, 0.3514], ["H", 0.6667, 0.6667, 0.3514], ["H", 0.6667, 0.1667, 0.3514], ["H", 0.8333, 0.5, 0.3514], ["H", 0.0, 0.8333, 0.3514], ["H", 1.0, 0.3333, 0.3514], ["Ga", 0.9957, 0.4977, 0.0002], ["Ga", 0.1681, 0.8328, 0.9994], ["Ga", 0.0013, 0.9969, 0.9987], ["Ga", 0.1682, 0.3342, 0.0025], ["Ga", 0.3276, 0.6599, 0.9986], ["Ga", 0.3351, 0.1716, 0.0082], ["Ga", 0.4998, 0.5065, 0.0027], ["Ga", 0.6726, 0.8312, 0.9969], ["Ga", 0.5088, 0.9982, 0.0052], ["Ga", 0.6579, 0.3218, 0.9977], ["Ga", 0.8358, 0.6663, 0.9958], ["Ga", 0.8379, 0.1652, 0.9982], ["N", 0.1661, 0.6669, 0.0136], ["N", 0.3399, 0.003, 0.0138], ["N", 0.1648, 0.163, 0.0155], ["N", 0.3321, 0.5014, 0.0159], ["N", 0.4998, 0.827, 0.0128], ["N", 0.5012, 0.3376, 0.0154], ["N", 0.6719, 0.6698, 0.0141], ["N", 0.8353, 0.9973, 0.0133], ["N", 0.6715, 0.1651, 0.0149], ["N", 0.8261, 0.494, 0.0132], ["N", 0.0027, 0.8322, 0.0135], ["N", 0.0007, 0.333, 0.0147], ["Ga", 0.1663, 0.666, 0.0564], ["Ga", 0.3331, 0.9984, 0.0581], ["Ga", 0.1638, 0.1657, 0.0581], ["Ga", 0.3332, 0.5005, 0.0577], ["Ga", 0.5004, 0.8302, 0.0566], ["Ga", 0.503, 0.3363, 0.058], ["Ga", 0.6694, 0.6686, 0.0563], ["Ga", 0.8332, 0.9995, 0.0559], ["Ga", 0.6694, 0.1686, 0.0574], ["Ga", 0.8322, 0.5002, 0.0557], ["Ga", 0.9989, 0.8324, 0.0561], ["Ga", 0.9992, 0.3334, 0.0568], ["N", 0.0, 0.5, 0.0711], ["N", 0.1667, 0.8333, 0.0711], ["N", 0.0, 0.0, 0.0711], ["N", 0.1667, 0.3333, 0.0711], ["N", 0.3333, 0.6667, 0.0711], ["N", 0.3333, 0.1667, 0.0711], ["N", 0.5, 0.5, 0.0711], ["N", 0.6667, 0.8333, 0.0711], ["N", 0.5, 0.0, 0.0711], ["N", 0.6667, 0.3333, 0.0711], ["N", 0.8333, 0.6667, 0.0711], ["N", 0.8333, 0.1667, 0.0711], ["Ga", 0.0, 0.5, 0.114], ["Ga", 0.1667, 0.8333, 0.114], ["Ga", 0.0, 0.0, 0.114], ["Ga", 0.1667, 0.3333, 0.114], ["Ga", 0.3333, 0.6667, 0.114], ["Ga", 0.3333, 0.1667, 0.114], ["Ga", 0.5, 0.5, 0.114], ["Ga", 0.6667, 0.8333, 0.114], ["Ga", 0.5, 0.0, 0.114], ["Ga", 0.6667, 0.3333, 0.114], ["Ga", 0.8333, 0.6667, 0.114], ["Ga", 0.8333, 0.1667, 0.114], ["N", 0.1667, 0.6667, 0.1281], ["N", 0.3333, 1.0, 0.1281], ["N", 0.1667, 0.1667, 0.1281], ["N", 0.3333, 0.5, 0.1281], ["N", 0.5, 0.8333, 0.1281], ["N", 0.5, 0.3333, 0.1281], ["N", 0.6667, 0.6667, 0.1281], ["N", 0.8333, 1.0, 0.1281], ["N", 0.6667, 0.1667, 0.1281], ["N", 0.8333, 0.5, 0.1281], ["N", 0.0, 0.8333, 0.1281], ["N", 1.0, 0.3333, 0.1281], ["Ga", 0.1667, 0.6667, 0.171], ["Ga", 0.3333, 1.0, 0.171], ["Ga", 0.1667, 0.1667, 0.171], ["Ga", 0.3333, 0.5, 0.171], ["Ga", 0.5, 0.8333, 0.171], ["Ga", 0.5, 0.3333, 0.171], ["Ga", 0.6667, 0.6667, 0.171], ["Ga", 0.8333, 1.0, 0.171], ["Ga", 0.6667, 0.1667, 0.171], ["Ga", 0.8333, 0.5, 0.171], ["Ga", 0.0, 0.8333, 0.171], ["Ga", 1.0, 0.3333, 0.171], ["N", 0.0, 0.5, 0.1851], ["N", 0.1667, 0.8333, 0.1851], ["N", 0.0, 0.0, 0.1851], ["N", 0.1667, 0.3333, 0.1851], ["N", 0.3333, 0.6667, 0.1851], ["N", 0.3333, 0.1667, 0.1851], ["N", 0.5, 0.5, 0.1851], ["N", 0.6667, 0.8333, 0.1851], ["N", 0.5, 0.0, 0.1851], ["N", 0.6667, 0.3333, 0.1851], ["N", 0.8333, 0.6667, 0.1851], ["N", 0.8333, 0.1667, 0.1851], ["Ga", 0.0, 0.5, 0.2281], ["Ga", 0.1667, 0.8333, 0.2281], ["Ga", 0.0, 0.0, 0.2281], ["Ga", 0.1667, 0.3333, 0.2281], ["Ga", 0.3333, 0.6667, 0.2281], ["Ga", 0.3333, 0.1667, 0.2281], ["Ga", 0.5, 0.5, 0.2281], ["Ga", 0.6667, 0.8333, 0.2281], ["Ga", 0.5, 0.0, 0.2281], ["Ga", 0.6667, 0.3333, 0.2281], ["Ga", 0.8333, 0.6667, 0.2281], ["Ga", 0.8333, 0.1667, 0.2281], ["N", 0.1667, 0.6667, 0.2421], ["N", 0.3333, 1.0, 0.2421], ["N", 0.1667, 0.1667, 0.2421], ["N", 0.3333, 0.5, 0.2421], ["N", 0.5, 0.8333, 0.2421], ["N", 0.5, 0.3333, 0.2421], ["N", 0.6667, 0.6667, 0.2421], ["N", 0.8333, 1.0, 0.2421], ["N", 0.6667, 0.1667, 0.2421], ["N", 0.8333, 0.5, 0.2421], ["N", 0.0, 0.8333, 0.2421], ["N", 1.0, 0.3333, 0.2421], ["H", 0.3333, 1.0, 0.2645], ["H", 0.1667, 0.1667, 0.2645], ["H", 0.3333, 0.5, 0.2645], ["H", 0.5, 0.8333, 0.2645], ["H", 0.6667, 0.6667, 0.2645], ["H", 0.6667, 0.1667, 0.2645], ["H", 0.8333, 0.5, 0.2645], ["H", 0.0, 0.8333, 0.2645], ["H", 1.0, 0.3333, 0.2645], ["N", 0.338, 0.6468, 0.6588], ["Si", 0.0571, 0.6877, 0.6707], ["O", 0.9882, 0.4927, 0.9604], ["N", 0.938, 0.4935, 0.7929], ["O", 0.0533, 0.6876, 0.9049], ["O", 0.2186, 0.4338, 0.8449], ["Lu", 0.8059, 0.4703, 0.6913], ["N", 0.3672, 0.0773, 0.9015], ["N", 0.1721, 0.7759, 0.7774], ["N", 0.8415, 0.1629, 0.9576], ["Lu", 0.1286, 0.8005, 0.8643], ["N", 0.7358, 0.1284, 0.7635], ["Lu", 0.8511, 0.8376, 0.7707], ["O", 0.3231, 0.8285, 0.8554], ["N", 0.5083, 0.5686, 0.8286], ["Lu", 0.0418, 0.2997, 0.8692], ["Lu", 0.4175, 0.8685, 0.6888], ["O", 0.457, 0.4653, 0.6525], ["Lu", 0.7175, 0.0057, 0.928], ["Lu", 0.7055, 0.9912, 0.7987], ["Lu", 0.4837, 0.7317, 0.9287], ["O", 0.4927, 0.854, 0.8099], ["O", 0.3158, 0.5664, 0.9015], ["O", 0.9161, 0.0411, 0.7161], ["O", 0.5781, 0.3706, 0.7692], ["O", 0.1799, 0.3505, 0.6541], ["N", 0.8156, 0.1875, 0.6571], ["N", 0.7059, 0.4585, 0.8354], ["O", 0.7972, 0.3787, 0.7328], ["Lu", 0.1997, 0.5541, 0.7153], ["Si", 0.6756, 0.6002, 0.8268], ["O", 0.0257, 0.0088, 0.9585], ["O", 0.8923, 0.6812, 0.6615], ["N", 0.5205, 0.4541, 0.9041], ["Si", 0.732, 0.1849, 0.8571], ["O", 0.5562, 0.8176, 0.8832], ["Lu", 0.8255, 0.3298, 0.9353], ["Lu", 0.4042, 0.0508, 0.9457], ["Lu", 0.3365, 0.4241, 0.9311], ["O", 0.0565, 0.3188, 0.7175], ["O", 0.8828, 0.7273, 0.7344], ["O", 0.6361, 0.493, 0.7075], ["Lu", 0.1353, 0.8488, 0.7365], ["O", 0.0596, 0.1316, 0.8488], ["Lu", 0.2075, 0.1012, 0.8766], ["N", 0.8431, 0.672, 0.9548], ["O", 0.9752, 0.6154, 0.8466], ["O", 0.3462, 0.4646, 0.6989], ["Lu", 0.8359, 0.6114, 0.8817], ["Lu", 0.0278, 0.178, 0.9354], ["O", 0.7678, 0.7189, 0.8521], ["Lu", 0.9339, 0.3145, 0.7578], ["Si", 0.3301, 0.4935, 0.6645], ["Lu", 0.7046, 0.9739, 0.726], ["O", 0.1464, 0.5193, 0.7609], ["O", 0.881, 0.9547, 0.8098], ["Lu", 0.5516, 0.2838, 0.887], ["Lu", 0.5094, 0.267, 0.8152], ["O", 0.079, 0.9894, 0.763], ["N", 0.4165, 0.509, 0.7613], ["Lu", 0.7953, 0.5337, 0.761], ["Lu", 0.4598, 0.3235, 0.6873], ["O", 0.6653, 0.8329, 0.9566], ["Lu", 0.5451, 0.6345, 0.7193], ["Lu", 0.2501, 0.4254, 0.798], ["Lu", 0.1409, 0.5782, 0.9269], ["Si", 0.87, 0.4684, 0.8288], ["Lu", 0.0217, 0.8354, 0.9352], ["N", 0.8717, 0.3326, 0.8462], ["O", 0.574, 0.1544, 0.8474], ["O", 0.2447, 0.6212, 0.8084], ["Si", 0.6551, 0.1517, 0.67], ["N", 0.6156, 0.0861, 0.704], ["O", 0.5281, 0.0133, 0.6515], ["O", 0.3112, 0.1367, 0.6585], ["N", 0.3266, 0.9809, 0.7089], ["Si", 0.426, 0.363, 0.7619], ["O", 0.6974, 0.1637, 0.8936], ["Lu", 0.3942, 0.442, 0.8667], ["O", 0.9559, 0.0009, 0.6546], ["O", 0.7449, 0.0524, 0.846], ["Si", 0.1173, 0.6108, 0.7865], ["O", 0.2015, 0.873, 0.9601], ["O", 0.7552, 0.4329, 0.9059], ["O", 0.6811, 0.8089, 0.6933], ["O", 0.1862, 0.3193, 0.9635], ["O", 0.1118, 0.0018, 0.6992], ["O", 0.7585, 0.6503, 0.7948], ["O", 0.1974, 0.2624, 0.9003], ["O", 0.8907, 0.0643, 0.8991], ["Lu", 0.583, 0.1735, 0.7455], ["Si", 0.2378, 0.9954, 0.6808], ["Lu", 0.1242, 0.165, 0.7365], ["Lu", 0.1088, 0.0841, 0.8063], ["N", 0.4081, 0.7358, 0.7245], ["O", 0.1963, 0.9782, 0.8332], ["O", 0.4592, 0.095, 0.786], ["O", 0.0759, 0.2408, 0.7782], ["N", 0.6026, 0.2728, 0.958], ["Lu", 0.4819, 0.9702, 0.8846], ["Lu", 0.3288, 0.9136, 0.8084], ["Lu", 0.4366, 0.7165, 0.7706], ["O", 0.0165, 0.3692, 0.9117], ["O", 0.0105, 0.8893, 0.8864], ["O", 0.0088, 0.536, 0.6546], ["O", 0.3095, 0.6313, 0.9586], ["N", 0.6588, 0.8282, 0.7621], ["N", 0.4883, 0.9295, 0.9319], ["Lu", 0.9849, 0.1886, 0.678], ["O", 0.3631, 0.2622, 0.7325], ["N", 0.1808, 0.847, 0.6573], ["Lu", 0.8862, 0.8518, 0.6908], ["O", 0.3928, 0.2604, 0.8536], ["Lu", 0.8593, 0.9437, 0.86], ["Lu", 0.6499, 0.4871, 0.9425], ["Lu", 0.4158, 0.702, 0.8452], ["N", 0.6396, 0.3019, 0.6622], ["N", 0.0659, 0.655, 0.706], ["O", 0.4963, 0.5195, 0.963], ["O", 0.3291, 0.2703, 0.7912]]}, "definitions": "The barrier for holes is the channel's valence edge less the insulator's, and that for electrons is the insulator's conduction edge less the channel's. By our own rule, the glass's valence edge passes over one filled level for every 20 anions, which in oxides usually puts it 0.2 to 0.7 eV under the highest, and with nitrogen can put it further. Its conduction edge passes over up to as many empty levels that are spread over fewer than ten atoms.", "run_times": ["r²SCAN and HSE06 on the channel's crystal (4 atoms): 11 s on 16 vCPUs (Intel Xeon).", "melt, quench and vibrations of the glass with PET-MAD, 6 runs (105 atoms): 986 to 1,504 s each on 4 vCPUs (Intel Xeon).", "r²SCAN relaxation of the glass in the DFT code, 6 runs (105 atoms): 162 to 919 s each on 16 vCPUs (AMD EPYC, Intel Xeon).", "levels of the glass in the DFT code, once with HSE06 and twice with dielectric-dependent PBE0, 6 runs (105 atoms): 546 to 1,003 s each on 16 vCPUs (AMD EPYC, Intel Xeon).", "melt and quench of the insulator on the channel with PET-MAD, 10 runs (288 atoms): 744 to 1,482 s each on 16 vCPUs (AMD EPYC, Intel Xeon).", "r²SCAN relaxation of the stack in the DFT code, 10 runs (378 atoms): 532 to 1,334 s each on 16 vCPUs (AMD EPYC, Intel Xeon)."]}